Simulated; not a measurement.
{"material": "amorphous In₅₅Ga₁₇Zn₁₇Si₁₁ oxide", "family": "amorphous oxide semiconductors", "design": {"base": "In", "second": "Ga", "second_percent": 17, "third": "Zn", "third_percent": 17, "fourth": "Si", "fourth_percent": 11}, "nominal_atomic_percent": {"Ga": 6.88, "In": 22.27, "O": 59.51, "Si": 4.45, "Zn": 6.88}, "method": "One cell of this glass, which learned potentials quenched from the melt and DFT then relaxed. One cell's values scatter about the glass's. Springs kept the hot anions from pairing. So fast a quench leaves more disorder than a real glass has, and the composition may really crystallise or unmix. VASP then calculated the cells in r²SCAN+rVV10 at one k-point, without spin. A cell counts as relaxed if no force is over 0.15 eV/Å. A learned potential proposes how the ions follow a strain or a field, and directions in which it slides are pinned. That can leave one cell's modulus a fifth too high. The moduli are Voigt's averages, an upper bound. Neighbours are counted within 1.32 times the cation's usual distance to its three nearest anions, and their means are over the cations. The mean bond length averages each kind of bond's median. The formation energy is from the elements' crystals and molecules, whose runs had their own cutoff and k-meshes, with no correction. The electrons' responses are plain r²SCAN's. The spectrum is of independent electrons on a finer mesh, with the empty bands raised by HSE06's shift. Tauc's line is fitted where α is 30,000 to 200,000 per cm, and no gap is given where it ends well below the cells' lowest transitions. The index is at 633 nm, from ε∞ in a finite field, with that spectrum's dispersion.", "check_against_measurements": {"summary": "Against measurements on dense films and bulk glasses of oxides and oxynitrides, this method's mean error, and its root-mean-square error in a change, were: density 1% low and 5% (45 cases); Young's modulus 18% low and 21% (29 cases); index 1% high and 3% (34 cases); dielectric constant κ 3% low and 37% (76 cases); Tauc gap 13% low and 23% (31 cases, and 1 with no value). Over amorphous materials of all sorts, they were 1% high and 2% for 50 bond lengths, and 1% high and 13% for 53 coordination numbers. No formation energy or thermal conductivity was compared.", "properties": {"density": {"bar": "met", "least_change_taken_as_resolved": "12%"}, "Young's modulus": {"bar": "missed, with an error in a change of 21% (23% among films), against a bar of 11% and 64% for predicting no change", "least_change_taken_as_resolved": "26%"}, "refractive index": {"bar": "missed, with an error in a change of 4.1% among films, against a bar of 3.5% and 19% for predicting no change", "least_change_taken_as_resolved": "7%"}, "dielectric constant κ": {"bar": "missed, with an error in a change of 37% (45% among films), against a bar of 15% and 90% for predicting no change", "least_change_taken_as_resolved": "57%"}, "mean bond length": {"bar": "missed, with an error in a change of 2.7% among films, against a bar of 2% and 22% for predicting no change", "least_change_taken_as_resolved": "4%"}, "mean coordination number": {"bar": "missed, with an error in a change of 13% (15% among films), against a bar of 10% and 69% for predicting no change", "least_change_taken_as_resolved": "17%"}}}, "atoms_in_the_cell": {"Ga": 7, "In": 23, "O": 60, "Si": 4, "Zn": 7}, "density_g_per_cm3": 6.088, "youngs_modulus_gpa": 102.679, "mean_coordination": 4.976, "mean_bond_length_angstrom": 2.046, "formation_energy_ev_per_atom": -1.952, "bulk_modulus_gpa": 114.572, "shear_modulus_gpa": 38.012, "failures": [], "structure_from_the_learned_potential": {"cubic_cell_side_angstrom": 10.842, "positions_angstrom": {"Ga": [[9.606, 5.744, 1.104], [5.462, 0.223, 3.699], [7.093, 4.007, 3.78], [9.566, 0.047, 0.002], [3.114, 3.128, 4.342], [6.176, 1.984, 6.066], [3.2, 0.305, 6.098]], "In": [[1.409, 8.048, 4.972], [2.899, 1.122, 1.781], [4.708, 3.995, 7.613], [8.32, 1.423, 2.932], [3.231, 10.187, 9.354], [6.747, 7.118, 1.36], [8.989, 1.774, 8.13], [4.952, 4.129, 1.525], [1.821, 5.531, 7.619], [0.332, 0.627, 4.499], [4.249, 6.597, 10.281], [10.721, 4.511, 4.447], [0.444, 10.286, 7.656], [8.378, 10.054, 5.735], [5.981, 10.602, 8.026], [4.408, 7.737, 7.318], [3.837, 8.444, 2.233], [1.718, 5.239, 1.741], [4.045, 5.916, 4.555], [1.181, 2.48, 7.095], [2.249, 2.756, 9.994], [0.704, 7.617, 9.882], [9.55, 7.239, 6.958]], "O": [[10.602, 6.658, 5.059], [10.042, 0.335, 9.126], [2.119, 4.629, 3.741], [6.575, 3.829, 6.548], [7.541, 2.299, 9.585], [7.945, 5.958, 7.393], [8.425, 4.717, 4.951], [7.491, 7.473, 10.159], [3.631, 5.906, 1.378], [1.081, 0.212, 2.473], [4.271, 9.899, 7.074], [8.58, 6.794, 2.177], [2.744, 3.673, 8.156], [9.393, 1.578, 1.031], [10.296, 2.442, 3.746], [8.875, 4.87, 10.477], [4.377, 8.396, 9.217], [4.035, 4.116, 5.61], [0.81, 4.29, 6.246], [10.456, 1.102, 6.55], [9.108, 3.684, 7.353], [10.157, 9.1, 6.327], [1.62, 9.019, 8.723], [5.196, 1.919, 7.725], [0.369, 6.53, 0.721], [10.801, 6.188, 8.284], [2.344, 6.205, 9.547], [5.255, 8.446, 0.755], [2.938, 7.413, 3.715], [7.479, 3.364, 2.08], [4.718, 1.106, 5.184], [2.472, 0.778, 10.652], [2.126, 1.796, 5.16], [5.194, 5.846, 8.411], [8.036, 7.949, 4.984], [2.288, 0.749, 7.75], [6.03, 5.491, 0.236], [6.994, 2.241, 4.418], [9.659, 8.379, 8.991], [9.24, 10.722, 3.999], [5.915, 7.841, 3.174], [7.938, 9.991, 10.474], [6.309, 9.782, 4.907], [2.755, 6.878, 6.336], [7.402, 9.076, 7.962], [10.486, 4.65, 2.325], [1.747, 10.051, 5.49], [1.681, 3.142, 1.132], [4.337, 3.148, 10.609], [2.112, 8.914, 1.127], [3.962, 10.462, 2.826], [0.312, 2.934, 9.046], [0.303, 8.634, 3.182], [6.615, 0.326, 2.256], [4.001, 2.59, 2.784], [5.63, 5.02, 3.361], [5.5, 7.23, 5.624], [7.482, 0.784, 6.857], [5.228, 0.159, 9.925], [10.484, 9.527, 0.755]], "Si": [[8.015, 4.56, 6.551], [0.798, 9.505, 1.884], [6.439, 8.152, 4.654], [8.142, 8.737, 9.405]], "Zn": [[8.175, 3.141, 0.306], [5.648, 2.092, 9.748], [10.827, 2.662, 1.873], [10.087, 4.523, 8.965], [9.507, 7.638, 3.652], [7.079, 5.785, 9.317], [6.165, 10.207, 0.624]]}}, "structure_relaxed_by_dft": {"cubic_cell_side_angstrom": 10.831, "positions_angstrom": {"Ga": [[9.588, 5.737, 1.108], [5.454, 0.229, 3.691], [7.089, 4.019, 3.775], [9.54, 0.041, 0.002], [3.132, 3.116, 4.337], [6.178, 1.984, 6.06], [3.199, 0.306, 6.1]], "In": [[1.404, 8.039, 4.986], [2.898, 1.129, 1.779], [4.704, 3.994, 7.607], [8.32, 1.424, 2.933], [3.215, 10.162, 9.378], [6.737, 7.112, 1.362], [8.99, 1.78, 8.121], [4.979, 4.116, 1.53], [1.826, 5.522, 7.612], [0.33, 0.614, 4.492], [4.241, 6.577, 10.273], [10.717, 4.505, 4.443], [0.442, 10.269, 7.656], [8.379, 10.055, 5.736], [5.977, 10.607, 8.021], [4.421, 7.738, 7.312], [3.834, 8.42, 2.22], [1.723, 5.246, 1.739], [4.032, 5.915, 4.546], [1.181, 2.474, 7.082], [2.244, 2.759, 9.98], [0.696, 7.599, 9.871], [9.536, 7.231, 6.934]], "O": [[10.597, 6.646, 5.05], [10.036, 0.338, 9.119], [2.129, 4.625, 3.736], [6.57, 3.83, 6.54], [7.528, 2.286, 9.565], [7.929, 5.964, 7.382], [8.428, 4.721, 4.944], [7.508, 7.451, 10.158], [3.642, 5.914, 1.4], [1.087, 0.208, 2.473], [4.28, 9.884, 7.057], [8.563, 6.788, 2.189], [2.742, 3.659, 8.144], [9.383, 1.581, 1.035], [10.278, 2.433, 3.747], [8.865, 4.867, 10.458], [4.345, 8.376, 9.217], [4.035, 4.122, 5.611], [0.806, 4.286, 6.246], [10.435, 1.095, 6.537], [9.096, 3.69, 7.35], [10.16, 9.089, 6.31], [1.617, 8.994, 8.719], [5.189, 1.916, 7.719], [0.364, 6.536, 0.73], [10.794, 6.197, 8.264], [2.329, 6.154, 9.565], [5.249, 8.43, 0.741], [2.937, 7.43, 3.729], [7.43, 3.372, 2.057], [4.706, 1.125, 5.175], [2.456, 0.783, 10.646], [2.118, 1.793, 5.152], [5.19, 5.841, 8.403], [8.033, 7.944, 4.99], [2.284, 0.744, 7.758], [6.031, 5.477, 0.239], [7.004, 2.243, 4.41], [9.652, 8.391, 8.969], [9.23, 10.69, 3.984], [5.911, 7.844, 3.171], [7.907, 9.984, 10.449], [6.309, 9.784, 4.905], [2.755, 6.879, 6.339], [7.371, 9.053, 7.948], [10.475, 4.641, 2.325], [1.748, 10.039, 5.489], [1.697, 3.147, 1.137], [4.326, 3.152, 10.607], [2.114, 8.911, 1.103], [3.963, 10.447, 2.8], [0.301, 2.929, 9.038], [0.317, 8.622, 3.182], [6.623, 0.33, 2.252], [4.032, 2.575, 2.781], [5.619, 5.029, 3.366], [5.496, 7.224, 5.62], [7.486, 0.788, 6.858], [5.205, 0.156, 9.915], [10.459, 9.505, 0.762]], "Si": [[8.009, 4.565, 6.539], [0.798, 9.492, 1.878], [6.435, 8.151, 4.654], [8.127, 8.725, 9.387]], "Zn": [[8.17, 3.134, 0.298], [5.633, 2.089, 9.75], [10.83, 2.654, 1.871], [10.081, 4.535, 8.952], [9.497, 7.651, 3.643], [7.081, 5.767, 9.306], [6.14, 10.199, 0.629]]}}, "run_times": ["melt and quench on the learned potential PET-MAD-S 1.6 (with VASP's single points, to correct its pressure), 6 runs (99 to 104 atoms): 1,850 to 4,842 s each on 16 vCPUs (AMD EPYC, Intel Xeon).", "r²SCAN+rVV10 relaxation in VASP, 6 runs (99 to 104 atoms): 979 to 3,939 s each on 16 vCPUs (AMD EPYC, Intel Xeon).", "r²SCAN response to a field in VASP, 4 runs (101 to 104 atoms): 1,531 to 2,788 s each on 16 vCPUs (AMD EPYC, Intel Xeon).", "r²SCAN+rVV10 force constants in VASP, 4 runs (101 to 104 atoms): 1,456 to 2,596 s each on 16 vCPUs (AMD EPYC, Intel Xeon).", "r²SCAN+rVV10 elastic constants in VASP, 6 runs (99 to 104 atoms): 2,246 to 3,737 s each on 16 vCPUs (AMD EPYC).", "HSE06 levels in VASP, 4 runs (101 to 104 atoms): 357 to 408 s each on 16 vCPUs (AMD EPYC).", "r²SCAN optical spectrum in VASP, 4 runs (101 to 104 atoms): 1,984 to 2,320 s each on 16 vCPUs (AMD EPYC)."]}